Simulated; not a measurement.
{"formula": "CaPdP2O7", "space_group": "Imma", "property": "point defect", "of": {"defect": "N on O's site", "site": ["O", "4e", 0, 0.25, 0.6632]}, "method": {"name": "HSE06 supercell at one k-point, with the atoms held where r²SCAN left them after a search in PBEsol, and corrected for its size", "program": "VASP 6.6.1, with our DFT code for the band gap and the permittivities, and pydefect 0.10.1 for the correction"}, "notes": ["Only the nearest neighbours are listed, so longer bonds may be left out."], "caution": "Some of these results are doubtful; see the notes after them.", "structure": {"cell": {"a": 5.873, "b": 12.963, "c": 7.26}, "sites": [["Ca", "4a", 0, 0, 0], ["Pd", "4c", 0.25, 0.25, 0.25], ["P", "8h", 0, 0.1398, 0.5616], ["O", "4e", 0, 0.25, 0.6632], ["O", "8h", 0, 0.0574, 0.7031], ["O", "16j", 0.2192, 0.1374, 0.4434]], "relaxed_in": "r²SCAN", "starting_structure": "a calculated one from the Materials Cloud three-dimensional crystals database, as copied in the data set Massive Atomic Diversity"}, "values": {"host_band_gap_eV": 2.37, "stable_charges": [0, -1], "transition_levels": [{"charges": "0/-1", "above_valence_band_eV": null, "below_conduction_band_eV": null}]}, "ground_state": {"method": "r²SCAN", "program": "our DFT code", "energy_above_hull_meV_per_atom": 0, "magnetic_order": "none"}, "notes_on_the_results": {"notes": ["Charges from +1 to −1 were calculated, in a supercell of 110 atoms whose images lie 11.5 Å apart. There, at one mean-value k-point, away from Γ, VASP relaxed ten defect structures with PBEsol, and then, with r²SCAN, the best at each charge that the defect held. A relaxation stops, often at its first step in the second functional, once it is predicted to gain under 4 meV more in the first or 8 meV in the second, and that gain is counted. One that runs out of steps may have up to 50 meV left. The size correction (after Kumagai and Oba) uses a static permittivity of 6.6 to 15.7 by axis. Of three sites it is on the one that is lowest at a charge of −1, by 0.24 and 1.19 eV in PBEsol. Its other charges were started only there, and on another site its levels may differ.", "VASP then ran HSE06 on two of the defect's structures and on the perfect cell, with the atoms held. Those are the states that were stable in r²SCAN or might become so, and the hybrid hasn't tested any other charge. The valence-band top is the perfect cell's highest level, moved by r²SCAN's step from its k-point to the true top, and the gap of 2.4 eV is HSE06's by our DFT code.", "A carrier is widely spread in the hybrid. In so small a cell its exchange with itself and the size correction then make its level too deep, so that isn't settled. In our tests such acceptors came out 0.15 to 0.35 eV deeper than measured.", "As the Fermi level rises through the gap, the defect's charge goes from 0 to −1. (0/−1) isn't settled, and came out 0.37 eV above the valence-band top and 2.00 eV below the conduction-band bottom. No positive state was found to be stable in the gap.", "Counting from the valence-band top, the study from r²SCAN's energies, in the same gap, has (0/−1) not settled.", "At a charge of −1, it has 2 P at 1.58 Å, where O had 2 P at 1.61 Å. At a charge of 0, with one unpaired electron and 67% of the atoms' spin on six Pd, it has 2 P at 1.58 Å, where O had 2 P at 1.61 Å.", "At a charge of 0 a carrier has a wide orbital, which in so small a cell gains up to 0.09 eV too much by exchange with itself, so it may be bound that much less.", "Not every starting structure settled in the search for a distortion that traps a hole at a charge of −1, so a lower state at a charge of 0 may have been missed.", "The remaining notes are on the crystal's structure and ground state.", "In our tests on compounds of Rh, Ir, Pd, Pt or Au with oxygen or a halogen, so narrow a gap in r²SCAN was typically 45 to 65% narrower than HSE06's, which may itself be too wide."], "on_the_method": {"known_error": "Only two deep acceptors' levels were checked, which were 0.06 and 0.13 eV deeper than measured."}}, "run_times": {"this_property": ["Our DFT code, r²SCAN single point (22 atoms, 32 k-points): 9 s on 4 vCPUs (AMD EPYC).", "Our DFT code, HSE06 single point with band energies (22 atoms, 75 k-points, bands at 2 k-points): 2.6 min on 16 vCPUs (AMD EPYC).", "Our DFT code, r²SCAN single point with band energies (22 atoms, 75 k-points, bands at 4 k-points): 14 s on 4 vCPUs (AMD EPYC).", "Our DFT code, r²SCAN DFPT Γ-point phonons, permittivity and Born charges with their ground state (22 atoms, 135 k-points, further k-points of its own for the field's response): 3.1 min on 16 vCPUs (AMD EPYC).", "pydefect, finite-size charge corrections, 10 runs: 2 to 3 s each on 4 vCPUs, summing to 25 s.", "Its runs, timed or not, include those on the perfect crystal, and the semilocal search for the defect's structures."]}}